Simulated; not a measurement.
{"formula": "Al2TiBr8", "space_group": "C2/c", "property": "band gap", "method": {"name": "HSE06, without phonons or spin–orbit coupling", "program": "dft", "known_error": "In our tests on 44 magnetic insulators of 3d metals, HSE06 missed the measured gap, mostly an edge of absorption, by 0.7 eV on average, and was usually too wide."}, "notes": ["Excitations within a partly filled d shell can absorb light far below this gap.", "Coordinates of k are in the reciprocal axes of the conventional cell.", "The remaining notes are on the crystal's structure and ground state.", "r²SCAN+U+rVV10 can choose the wrong magnetic order, or give one to a crystal that really has none."], "structure": {"cell": {"a": 18.126, "b": 7.93, "c": 12.481, "beta": 131.56}, "sites": [["Al", "8f", 0.0896, 0.2552, 0.0332], ["Ti", "4e", 0, 1.0095, 0.25], ["Br", "8f", 0.0709, 0.2396, 0.6887], ["Br", "8f", 0.0896, 0.2594, 0.2209], ["Br", "8f", 0.1597, 0.0066, 0.0347], ["Br", "8f", 0.1692, 0.4878, 0.0515]], "relaxed_in": "r²SCAN+U+rVV10 (U = 1.4 eV on Ti)", "starting_structure": "a calculated one from the Materials Project"}, "values": {"band_gap_eV": 2.98, "gap_type": "indirect", "valence_top_at": "zone-boundary point k = (0.5, 0.5, −0.5)", "conduction_bottom_at": "zone-boundary point k = (0, 0, 0.5)", "least_direct_gap_eV": 3.03, "least_direct_gap_at": "zone-boundary point k = (0, 0, 0.5)", "sizes_of_the_largest_moments_within_atomic_spheres_μB": {"Ti": 1.63}}, "ground_state": {"method": "r²SCAN+U+rVV10", "program": "dft", "energy_above_hull_meV_per_atom": 0, "band_gap_eV": 2.36, "magnetic_order": "antiferromagnetic"}, "run_times": {"this_property": ["HSE06 single point with band energies (22 atoms, 16 k-points, bands at 4 k-points, spin-polarised): 72 s on 32 vCPUs (AMD EPYC)."]}}